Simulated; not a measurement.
{"formula": "ScRu2Sn2", "space_group": "Pmmn", "property": "plasma frequency and Fermi velocity", "method": {"name": "r²SCAN", "program": "The DFT code and BoltzTraP2 26.3.1", "known_error": "In our tests on 28 metals, its plasma frequencies missed the measured ones by 13% in the median and were mostly too high, most of all in the magnets Fe and FeSn, at 1.7 and 2.6 times the measured."}, "notes": ["BoltzTraP2 interpolated the bands from 480 irreducible k-points. The sums over the Fermi surface are at 300 K, without spin–orbit coupling. The plasma frequency is Drude's, unscreened. All electrons are taken to have one mean free path λ, which isn't calculated. Correlations that make electrons heavier are left out."], "values": {"plasma_frequency_eV": 3.74, "rms_fermi_velocity_1e5_m_per_s": 4.25, "resistivity_times_mean_free_path_1e-16_ohm_m2": 15.8, "lowest_plasma_frequency_eV": 2.82, "highest_plasma_frequency_eV": 4.26, "resistivity_times_mean_free_path_along_best_axis_1e-16_ohm_m2": 12.2, "resistivity_times_mean_free_path_along_worst_axis_1e-16_ohm_m2": 25.4}, "structure": {"origin_choice": 2, "cell": {"a": 4.41, "b": 4.503, "c": 9.633}, "sites": [["Sc", "2a", 0.25, 0.25, 0.1709], ["Ru", "2b", 0.25, 0.75, 0.0031], ["Ru", "2b", 0.25, 0.75, 0.3409], ["Sn", "2a", 0.25, 0.25, 0.4973], ["Sn", "2a", 0.25, 0.25, 0.8363]], "relaxed_in": "r²SCAN", "starting_structure": "a calculated one from the Alexandria database"}, "ground_state": {"method": "r²SCAN", "program": "dft", "energy_above_hull_meV_per_atom": 90, "magnetic_order": "none"}, "notes_on_the_results": {"notes": ["The plasma frequency is 4.26 eV along b, 3.97 along a and 2.82 along c, with a root mean square of 3.74. On their own k-mesh, these sums have 0.57 states per eV and atom at the Fermi level.", "The resistivity times λ is 12.2 × 10⁻¹⁶ Ω m² along b, 14.5 along a and 25.4 along c, with a harmonic mean of 15.8."]}, "run_times": {"this_property": ["r²SCAN single point with band energies, 5 runs (10 atoms, 252 k-points): from 10 s (bands at 82 k-points) to 17 s (bands at 480 k-points) on 16 vCPUs (AMD EPYC), summing to 69 s.", "BoltzTraP2, band interpolation and Boltzmann transport, 3 runs (10 atoms): from 3 s (7 bands, 82 irreducible k-points) to 4 s (8 bands, 480 irreducible k-points) on 4 vCPUs (Intel Xeon), summing to 11 s.", "Together these used 19 vCPU-minutes."]}}